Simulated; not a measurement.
{"formula": "SbS2", "space_group": "C2/m", "property": "point defect", "of": {"defect": "S vacancy", "site": ["S", "4i", 0.4944, 0, 0.6824]}, "method": {"name": "r²SCAN+rVV10 supercell at one k-point, searched from several starting structures in PBEsol, corrected for its size, and set against HSE06's band edges", "program": "VASP 6.6.1, with our DFT code for the band edges and the permittivity, and pydefect 0.10.1 for the correction", "known_error": "Seven anion vacancies' levels were 0.6 eV from measured ones on average; formation energies were 0.5 eV off for Schottky and Frenkel pairs, nearly all in halides, and a like calculation of neutral oxygen vacancies was 0.8 eV off."}, "notes": ["The remaining notes are on the crystal's structure and ground state.", "Without spin–orbit coupling, a narrow gap in r²SCAN+rVV10 of a compound of Sb, Te, Hg or Tl can be too wide as well as too narrow."], "caution": "Some of these results are doubtful; see the notes after them.", "values": {"host_band_gap_eV": 1.35, "stable_charges": [1, 0, -2], "further_charges_may_be_stable": true, "transition_levels": [{"charges": "+1/0", "above_valence_band_eV": 0.21, "below_conduction_band_eV": 1.14}, {"charges": "0/-2", "above_valence_band_eV": 0.7, "below_conduction_band_eV": 0.64}], "formation_energy_with_fermi_level_at_valence_band_top_eV": {"+2": 0.61, "+1": 0.34, "0": 0.54, "-2": 1.95}, "formation_energy_with_fermi_level_in_mid_gap_eV": 0.54, "growth_for_these_energies": {"favours_the_defect": "most", "chemical_potentials_from_elements_at_0_K_eV": {"S": 0.0}, "in_equilibrium_with": ["the phases into which the crystal would decompose, in its place", "elemental S"]}, "unpaired_electrons": {"+1": 1, "0": 0, "-2": 0}, "capture_of_a_carrier": {"charge_before": 1, "captures": "electron", "zero_phonon_line_eV": 1.14, "relaxation_energy_eV": 0.16, "mean_phonon_energy_meV": 26, "huang_rhys_factor": 6.1, "classical_barrier_to_nonradiative_capture_eV": 1.48, "emission_peak_if_radiative_eV": 0.98, "emission_width_at_300_K_eV": 0.22}}, "structure": {"cell": {"a": 13.69, "b": 3.926, "c": 5.507, "beta": 109.3}, "sites": [["Sb", "4i", 0.1413, 0, 0.2554], ["S", "4i", 0.2185, 0, 0.7258], ["S", "4i", 0.4944, 0, 0.6824]], "relaxed_in": "r²SCAN+rVV10", "starting_structure": "a calculated one from the Alexandria database"}, "ground_state": {"method": "r²SCAN+rVV10", "program": "our DFT code", "energy_above_hull_meV_per_atom": 27, "magnetic_order": "none"}, "notes_on_the_results": {"notes": ["Charges from +2 to −2 were calculated, in a supercell of 48 atoms whose images lie 9.6 Å apart. There, at one mean-value k-point, away from Γ, VASP relaxed nine defect structures with PBEsol, and then, with r²SCAN+rVV10, the best at each charge that the defect held. A relaxation stops, often at its first step in the second functional, once it is predicted to gain under 4 meV more in the first or 8 meV in the second, and that gain is counted. One that runs out of steps may have up to 50 meV left. The size correction (after Kumagai and Oba) uses a static permittivity of 11 to over 200 by axis. Of two sites it is on the one that is lowest at a charge of 0, by 0.80 eV in PBEsol. Its other charges were started only there, and on another site its levels may differ.", "Aligned by the mean electrostatic potential, HSE06's valence-band top lies 0.25 eV below r²SCAN+rVV10's, and its conduction-band bottom 0.18 eV above r²SCAN+rVV10's, whose gap is 0.92 eV with the supercell's settings. These values leave out spin–orbit coupling, which hardly changes the ground state's gap. Unless it is said below, a deep level stays put while those edges move, so its depth changes by that edge's shift.", "The level (0/−2) is where those two charges cross, but the charge −1 may be stable between them, since its hole might trap itself in so polar a crystal, and no distortion that would trap it was calculated. The charge of 0 may not be stable at all, since the state at a charge of −1 may lie lower.", "At a charge of 0, its nearest S (at first 2.06 Å away) moves by under 0.05 Å on average. At a charge of +1, with one unpaired electron, its nearest S (at first 2.06 Å away) moves about 0.15 Å outwards. At a charge of −2, its nearest S (at first 2.06 Å away) moves by under 0.05 Å on average.", "These energies put the crystal 27 meV per atom above its competing phases of other formulas, which is within the functional's error, so it is taken as level with them, which narrows the chemical potentials' range or fixes them.", "At a charge of +1 the defect can capture an electron from the conduction-band bottom, which frees 1.14 eV. The atoms then move, by 2.1 amu^½ Å in mass-weighted distance, and give 0.16 eV to phonons, so the emission peaks at 0.98 eV. Of that relaxation, 0.07 eV is the correction for the cell's size, mostly for the ions' polarisation beyond it. The motion and its forces are only those within the cell. By the forces that set off that motion, the phonons' mean energy is 26 meV, and so the Huang–Rhys factor is 6.1. That makes the band 0.15 eV wide at half its height in the cold, and 0.22 eV at 300 K. The two states' parabolas cross 1.5 eV up, which is the classical barrier to capture without light. Any error in HSE06's gap passes into these energies. Stiff modes rule the phonons' mean energy, so the Huang–Rhys factor is a lower bound. In our tests in GaN, this method's emission peaks were 0.15 to 0.9 eV too low.", "These further numbers aren't settled. With a calculated band mass of 0.56 free-electron masses, a hydrogen-like model would bind the hole at a charge of −1 by roughly 0.016 eV.", "With the Fermi level less than 0.37 eV below the conduction-band bottom its energy is below zero, so it would form until it had pushed the Fermi level back.", "At a charge of +2, where it isn't stable, the last carriers may be the band's own, which only so small a cell holds near the defect. The level (+1/0) lies inside r²SCAN's own valence band, and would leave the gap if it moved with that edge to HSE06's.", "The remaining notes are on the crystal's structure and ground state.", "Another structure of this formula, one built by analogy with a form of BiS₂, in space group C2/m too but with its atoms arranged differently, lies 20 meV per atom below the crystal."]}, "run_times": {"this_property": ["Our DFT code, r²SCAN single point, 2 runs (6 atoms): 7 s (64 k-points) and 15 s (315 k-points) on 4 vCPUs (AMD EPYC).", "Our DFT code, r²SCAN single point with band energies, 3 runs (6 atoms, 64 k-points): from 7 s (bands at 10 k-points) to 14 s (bands at 113 k-points) on 4 vCPUs (AMD EPYC), summing to 28 s.", "Our DFT code, HSE06 single point with band energies (6 atoms, 135 k-points, bands at 8 k-points): 99 s on 16 vCPUs (AMD EPYC).", "Our DFT code, r²SCAN single point with band energies (6 atoms, 144 k-points, bands at 4 k-points): 9 s on 4 vCPUs (AMD EPYC).", "Our DFT code, r²SCAN DFPT Γ-point phonons, permittivity and Born charges with their ground state (6 atoms, 200 k-points, 968-point k-mesh for the density and further k-points of its own for the field's response): 69 s on 16 vCPUs (AMD EPYC).", "Our DFT code, r²SCAN DFPT Γ-point phonons with their ground state (6 atoms, 648 k-points): 31 s on 16 vCPUs (AMD EPYC).", "pydefect, finite-size charge corrections, 11 runs: 2 to 3 s each on 4 vCPUs (AMD EPYC), summing to 30 s.", "Its runs, timed or not, include those on the perfect crystal, and any on an element, but not those behind its hull of competing phases."]}}